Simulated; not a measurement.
{"formula": "Be3Mn4Ge3O12S", "space_group": "P-43n", "property": "band gap", "method": {"name": "HSE06, without phonons or spin–orbit coupling", "program": "dft"}, "notes": ["Excitations within a partly filled d shell can absorb light far below this gap.", "The remaining notes are on the crystal's structure and ground state.", "r²SCAN+U can choose the wrong magnetic order, or give one to a crystal that really has none."], "structure": {"cell": {"a": 8.458}, "sites": [["Be", "6c", 0.25, 0.5, 0], ["Mn", "8e", 0.1676, 0.1676, 0.1676], ["Ge", "6d", 0.25, 0, 0.5], ["O", "24i", 0.0916, 0.3545, 0.6346], ["S", "2a", 0, 0, 0]], "relaxed_in": "r²SCAN+U (U = 1.7 eV on Mn)", "starting_structure": "a calculated one from the Materials Project"}, "values": {"band_gap_eV": 4.08, "gap_type": "indirect", "valence_top_at": "R", "conduction_bottom_at": "Γ", "least_direct_gap_eV": 4.11, "least_direct_gap_at": "Γ", "sizes_of_the_largest_moments_within_atomic_spheres_μB": {"Mn": 4.11}}, "ground_state": {"method": "r²SCAN+U", "program": "dft", "energy_above_hull_meV_per_atom": 0, "band_gap_eV": 3.19, "magnetic_order": "antiferromagnetic"}, "notes_on_the_results": {"on_the_method": {"known_error": "We have no test on such salts of divalent manganese, and in our tests on ten ionic halides without moments, to which it gave 4 to 6 eV, HSE06 was 1.1 to 2.6 eV narrower than the measured band gap."}}, "run_times": {"this_property": ["HSE06 single point with band energies (46 atoms, 3×3×3 k-mesh, bands at 5 k-points, spin-polarised): 92 s on 32 vCPUs (AMD EPYC)."]}}